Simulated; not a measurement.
{"formula": "Pd", "space_group": "Fm-3m", "property": "relaxed structure and ground state", "method": {"name": "r²SCAN", "program": "dft", "in_general": "The crystal is relaxed with density functional theory in a plane-wave PAW code, using r²SCAN, a meta-GGA functional, with spin. DFT starts from a learned potential's guess (PET-MAD or PET-OMat) where that lies near the starting structure, and from the starting structure too where the guess goes far. A few collinear magnetic orders are tried wherever a moment survives, and the relaxation keeps the starting symmetry unless such an order lowers it. All this is at 0 K, for perfectly ordered crystals, without zero-point energy, spin–orbit coupling, a Hubbard U or long-range dispersion forces."}, "caution": "Some of these results are doubtful; see the notes after them.", "values": {"volume_Å3_per_atom": 14.97, "density_g_per_cm3": 11.8, "formation_energy_eV_per_atom": 0.0, "cohesive_energy_eV_per_atom": 4.1, "band_gap_eV": 0.0, "magnetic_order": "ferromagnetic", "net_spin_moment_μB_per_formula_unit": 0.42, "largest_atomic_spin_moment_μB": 0.44}, "structure": {"cell": {"a": 3.912}, "sites": [["Pd", "4a", 0, 0, 0]], "relaxed_in": "r²SCAN", "starting_structure": "a measured one from the Crystallography Open Database", "before_relaxation": {"space_group": "Fm-3m", "cell": {"a": 3.893}, "sites": [["Pd", "4a", 0, 0, 0]]}}, "measured": ["Measured at an unlisted temperature: a = 3.890 Å (Wyckoff, Crystal Structures, volume 1, 1963; COD 9008478). The relaxed volume is 1.7% larger.", "The calculation began from the structure of COD 9009820 (Ellner, Journal of the Less Common Metals, 1981, doi:10.1016/0022-5088(81)90140-5)."], "notes_on_the_results": {"notes": ["Relaxed Pd: space group Fm-3m, 1 atom in the primitive cell, 14.97 Å³ per atom, 11.80 g/cm³", "Neighbours: Pd has 12 Pd at 2.77 Å [cuboctahedron].", "Formation energy: 0.000 eV per atom, from fcc Pd (space group Fm-3m, ferromagnetic in r²SCAN, unlike the real metal; the moments lower it by about 10 meV per atom).", "Magnetism: ferromagnetic, with a net moment of 0.42 μB per formula unit (μ₀M = 0.324 T). The moments within atomic spheres, whose radii are about 0.4 of each atom's shortest bond and so grow with it, are Pd 0.44 μB. DFT often gives a metal weak moments that the real one lacks, so these may not be real.", "This is the lowest state found from seven collinear starts. On the structure relaxed from parallel spins, rougher runs with fewer k-points give the states these energies in meV per Pd: parallel, 0; no moments, +11.4. With each relaxed and with the full k-points, the best other state lies 11.7 meV per Pd higher.", "Band gap (r²SCAN): none, so it is a metal. The density of states at the Fermi level, averaged over about 0.1 eV, is 1.38 per eV per atom. Its spin polarisation is 79%, in favour of the minority spin."]}, "run_times": {"this_calculation": ["r²SCAN single point, 9 runs: from 4 s (1 atom, 8×8×8 k-mesh, spin-polarised) to 10 s (4 atoms, 1,024 k-points, spin-polarised, light settings) on 4 vCPUs (AMD EPYC), summing to 60 s.", "r²SCAN relaxation, 3 runs (1 atom): from 6 s (24×24×24 k-mesh, 6 steps) to 12 s (24×24×24 k-mesh, spin-polarised, 4 steps) on 4 vCPUs (AMD EPYC), summing to 25 s.", "r²SCAN single point with band energies (1 atom, 24×24×24 k-mesh, bands at 413 k-points, spin-polarised): 7 s on 4 vCPUs (AMD EPYC).", "Together these used 6.1 vCPU-minutes."]}}